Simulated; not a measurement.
{"formula": "Ca3Cu2O5", "space_group": "Immm", "property": "electric field gradients and quadrupole couplings", "method": {"name": "r²SCAN", "program": "dft", "known_error": "In our tests on 74 crystals, none a known magnet or with a U, 83 quadrupole couplings lay typically 10% from the measured ones, but small ones can be far off, and in four salts with nearly degenerate d orbitals Fe's Mössbauer splittings were mostly 1.6 to 3 times too large."}, "notes": ["The gradients are for atoms at rest. Vzz is the tensor's principal value of largest size. A coupling is the size of eQVzz/h, for the isotope's tabulated quadrupole moment Q (Stone, IAEA, INDC(NDS)-0833, 2021). A site's number counts its element's sites in the structure's order.", "The gradients are those of the magnetic state, whose order, uneven filling of the orbitals or slight distortion can give a site a gradient or an asymmetry that the structure's symmetry forbids. Where it makes a site's atoms differ, the largest is given. An NQR line leaves out the hyperfine field of that order, which would split it.", "The remaining notes are on the crystal's structure and ground state.", "r²SCAN can choose the wrong magnetic order, or give one to a crystal that really has none."], "caution": "The crystal's structure or ground state is in some doubt; see the notes after the results.", "values": {"sites": {"Ca1": {"Vzz_1e21_V_per_m2": -1.66, "asymmetry": 0.28, "isotope": "43Ca", "quadrupole_coupling_size_MHz": 1.63, "highest_NQR_line_MHz": 0.347}, "Ca2": {"Vzz_1e21_V_per_m2": -1.1, "asymmetry": 0.24, "isotope": "43Ca", "quadrupole_coupling_size_MHz": 1.09, "highest_NQR_line_MHz": 0.232}, "Cu": {"Vzz_1e21_V_per_m2": 0.99, "asymmetry": 0.01, "Vzz_axis": "along a", "isotope": "63Cu", "quadrupole_coupling_size_MHz": 5.29, "highest_NQR_line_MHz": 2.65}, "O1": {"Vzz_1e21_V_per_m2": 11.3, "asymmetry": 0.47, "isotope": "17O", "quadrupole_coupling_size_MHz": 7.02, "highest_NQR_line_MHz": 2.02}, "O2": {"Vzz_1e21_V_per_m2": 5.97, "asymmetry": 0.14, "isotope": "17O", "quadrupole_coupling_size_MHz": 3.7, "highest_NQR_line_MHz": 1.11}, "O3": {"Vzz_1e21_V_per_m2": 11.2, "asymmetry": 0.47, "isotope": "17O", "quadrupole_coupling_size_MHz": 6.91, "highest_NQR_line_MHz": 1.99}}}, "structure": {"cell": {"a": 3.215, "b": 3.803, "c": 19.792}, "sites": [["Ca", "2a", 0, 0, 0], ["Ca", "4i", 0, 0, 0.1879], ["Cu", "4i", 0, 0, 0.4024], ["O", "2c", 0.5, 0.5, 0], ["O", "4i", 0, 0, 0.3046], ["O", "4j", 0.5, 0, 0.0962]], "relaxed_in": "r²SCAN", "starting_structure": "a calculated one, made by putting other elements into a structure from the Materials Project or the Crystallography Open Database and relaxing it with the learned potential PET-OMat"}, "ground_state": {"method": "r²SCAN", "program": "dft", "energy_above_hull_meV_per_atom": 4, "magnetic_order": "antiferromagnetic"}, "notes_on_the_results": {"notes": ["By Löwdin's projections, Cu's d orbitals hold 9.34 electrons, and dxy + dx²−y² − (dxz + dyz)/2 − dz² is −0.44, with z along the axis of Vzz. These counts move charge from anions to cations, so they compare only between sites with like neighbours, and to about 0.03 electron. A positive imbalance makes Vzz more positive, but uneven p orbitals, which aren't counted, often outweigh it.", "The remaining notes are on the crystal's structure and ground state.", "Without a U, the gap in r²SCAN of a compound with moments on an open d shell can be several times too narrow."]}, "run_times": {"this_property": ["r²SCAN single point with electric field gradients (20 atoms, 160 k-points, spin-polarised): 27 s on 16 vCPUs (AMD EPYC).", "r²SCAN single point (20 atoms, 160 k-points, spin-polarised): 42 s on 16 vCPUs (AMD EPYC).", "Together these used 18 vCPU-minutes."]}}